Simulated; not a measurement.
{"formula": "Si2BAs", "space_group": "I-42d", "property": "infrared spectrum", "method": {"name": "r²SCAN, from the harmonic vibrations at Γ and the Born charges", "program": "dft", "known_error": "In our tests of r²SCAN on 200 measured infrared and Raman lines of 41 crystals, half of the frequencies were within 1.6% and nine in ten within 7%, soft ones worst, but no intensity was compared with a measurement."}, "notes": ["By symmetry, the optical modes are A1 + 3B1, seen in Raman spectra alone; 3B2 + 6E, seen in both Raman and infrared spectra; and 2A2, seen in neither.", "Only a few kinds of bond are examined in naming a mode's motion, so it may also stretch others.", "The lines are at their harmonic, transverse frequencies. Stability away from Γ wasn't calculated. Intensities are areas, averaged over directions and for a mole of the formula as it's written. A relative one has the largest as 100, and is null where symmetry forbids the line. Brackets give the direction of the field that is absorbed. Only the main shares of the kinetic energy are given."], "caution": "Some of these results are doubtful; see the notes after them.", "structure": {"cell": {"a": 5.085, "c": 10.043}, "sites": [["Si", "8d", 0.188, 0.25, 0.125], ["B", "4a", 0, 0, 0], ["As", "4b", 0, 0, 0.5]], "relaxed_in": "r²SCAN", "starting_structure": "a calculated one from the Alexandria database"}, "values": {"infrared_active_lines": 9, "strongest_line_cm-1": null}, "ground_state": {"method": "r²SCAN", "program": "dft", "energy_above_hull_meV_per_atom": 20, "magnetic_order": "none"}, "notes_on_the_results": {"notes": ["In r²SCAN the least direct gap is only 0.27 eV, under our limit of 0.3 eV, below which the response to a field may not be converged. So the spectrum's numbers are only as calculated, and none but the number of lines counts as a value.", "The Born charges, as means over directions and each element's atoms, are 1.78 for Si, −2.33 for B and −1.23 for As.", "The highest longitudinal wave lies at 781 cm⁻¹.", "The remaining notes are on the crystal's structure and ground state.", "In r²SCAN, a gap as narrow as this crystal's is often half the real one, or less."]}, "run_times": {"this_property": ["r²SCAN DFPT Γ-point phonons, permittivity and Born charges with their ground state (8 atoms, 288 k-points, further k-points of its own for the field's response): 55 s on 16 vCPUs (AMD EPYC)."]}}